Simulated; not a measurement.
{"series": "A metal's adatom takes a ligand from the terrace and desorbs (the metal and its face: Ru on Ru(10-10); the atoms of that element that it already has: 1; its other ligands, which are O atoms: 2; the atoms of that element on the cell's terrace: 4)", "what_changes": "the element that it takes", "about": "These values are gathered from the members' own records, and the series may have further members that aren't given here. A pair of members is compared in the methods that have both. The methods disagree on it if two put it in opposite orders, each by more than any stated margin, and it's otherwise too close to tell if one is within that margin. Signs are counted likewise. A percentage is null where the mean size is within the margin. Agreement between methods doesn't show that they're right.", "quantities": [{"quantity": "the barrier to the ligand's uptake, from the lowest earlier minimum, in eV", "methods_and_checks": [{"for": ["F"], "about": "Plane-wave PAW DFT on slabs in the DFT code, with no zero-point terms. A learned potential proposed the structures, r²SCAN+rVV10 converged them, and any other method is a single point on those. This sort of step hasn't been checked against measurements. In a related check of 14 measured bonds of H, O, Cl and I atoms to metals, r²SCAN+rVV10 overbound by a mean 12% (28% in the four with a halogen), where RPBE erred by 5%. The methods' agreement is therefore also counted without them. Each member's path starts from just one arrangement. So a difference of several tenths of an eV, or as much as a barrier itself, may only reflect the side from which the ligand comes, or a missed path."}, {"for": ["Cl"], "about": "Plane-wave PAW DFT on slabs in the DFT code, with no zero-point terms. A learned potential proposed the structures, r²SCAN+rVV10 converged them, and any other method is a single point on those. This sort of step hasn't been checked against measurements. In a related check of 14 measured bonds of H, O, Cl and I atoms to metals, r²SCAN+rVV10 overbound by a mean 12% (28% in the four with a halogen), where RPBE erred by 5%. RPBE has no dispersion term, so can put a state that dispersion binds, as it does a large adsorbed molecule, far too high. The methods' agreement is therefore also counted without it. Each member's path starts from just one arrangement. So a difference of several tenths of an eV, or as much as a barrier itself, may only reflect the side from which the ligand comes, or a missed path."}], "agreement": {"margin": 0.03, "rev-vdW-DF2 against r²SCAN+rVV10": {"on_each_pair's_order": {"agree": 0, "disagree": 0, "too_close_to_tell": 1}, "mean_difference": -0.005, "mean_absolute_difference_as_percent_of_the_mean_size": 2.3}, "RPBE against r²SCAN+rVV10": {"on_each_pair's_order": {"agree": 0, "disagree": 0, "too_close_to_tell": 1}, "mean_difference": -0.025, "mean_absolute_difference_as_percent_of_the_mean_size": 11.6}}}, {"quantity": "the reaction energy of the ligand's uptake, to the lowest adsorbed product found, in eV"}, {"quantity": "the desorption energy of the lowest adsorbed product found, in eV"}, {"quantity": "the reaction energy, to the product in the gas, in eV", "methods_and_checks": [{"for": ["F"], "about": "Plane-wave PAW DFT on slabs in the DFT code, with no zero-point terms. A learned potential proposed the structures, r²SCAN+rVV10 converged them, and any other method is a single point on those. This sort of step hasn't been checked against measurements. In a related check of 14 measured bonds of H, O, Cl and I atoms to metals, r²SCAN+rVV10 overbound by a mean 12% (28% in the four with a halogen), where RPBE erred by 5%. The methods' agreement is therefore also counted without them."}, {"for": ["Cl"], "about": "Plane-wave PAW DFT on slabs in the DFT code, with no zero-point terms. A learned potential proposed the structures, r²SCAN+rVV10 converged them, and any other method is a single point on those. This sort of step hasn't been checked against measurements. In a related check of 14 measured bonds of H, O, Cl and I atoms to metals, r²SCAN+rVV10 overbound by a mean 12% (28% in the four with a halogen), where RPBE erred by 5%. RPBE has no dispersion term, so can put a state that dispersion binds, as it does a large adsorbed molecule, far too high. The methods' agreement is therefore also counted without it."}], "agreement": {"margin": 0.03, "rev-vdW-DF2 against r²SCAN+rVV10": {"on_each_pair's_order": {"agree": 1, "disagree": 0}, "mean_difference": -0.705, "mean_absolute_difference_as_percent_of_the_mean_size": 10.5}, "RPBE against r²SCAN+rVV10": {"on_each_pair's_order": {"agree": 1, "disagree": 0}, "mean_difference": -2.94, "mean_absolute_difference_as_percent_of_the_mean_size": 43.5}}}]}